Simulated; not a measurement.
{"formula": "Ba3Gd4O9", "space_group": "R3", "property": "phonon spectrum", "method": {"name": "harmonic phonons by finite displacements in r²SCAN", "program": "Our DFT code for the forces and phonopy 4.13 for the interpolation, with our own scripts for the force constants and sums", "known_error": "In our tests of r²SCAN, 11 of 136 crystals with a measured structure had an imaginary mode, and in 7 crystals whose lowest mode was at 20i to 73i cm⁻¹, VASP's lay within 9 cm⁻¹ of it."}, "notes": ["The force constants are from frozen waves at 4 distinct wavevectors, on a superlattice that is at least 12 Å across.", "The LO–TO splitting is from Born charges and ε∞ found by perturbation theory in our DFT code with PBEsol, on the crystal as relaxed in PBEsol, so the longitudinal modes and the highest frequency are less sure than the rest.", "The zone's boundary is listed only where a wave doubles the cell.", "The forces are those of its calculated ferrimagnetic order at 0 K.", "The dispersion's lines are in the reciprocal axes of the conventional cell, and run from Γ up to the wave that doubles the primitive cell. A point with * is interpolated, which is least sure for the lowest branches, and can make a real mode imaginary. At ζ = 0 the longitudinal modes have their shift for that direction.", "A negative frequency is an imaginary one.", "Wavevectors q are in the reciprocal axes of the conventional cell.", "The remaining notes are on the crystal's structure and ground state.", "The gap in r²SCAN is typically 20 to 30% too narrow, by our tests.", "r²SCAN can choose the wrong magnetic order, or give one to a crystal that really has none."], "caution": "Some of these results are doubtful; see the notes after them.", "structure": {"cell": {"a": 6.165, "c": 25.827}, "sites": [["Ba", "3a", 0, 0, 0], ["Ba", "3a", 0, 0, 0.1676], ["Ba", "3a", 0, 0, 0.5784], ["Gd", "3a", 0, 0, 0.3024], ["Gd", "3a", 0, 0, 0.4282], ["Gd", "3a", 0, 0, 0.7397], ["Gd", "3a", 0, 0, 0.8661], ["O", "9b", 0.0151, 0.4304, 0.0289], ["O", "9b", 0.0939, 0.759, 0.9174], ["O", "9b", 0.1023, 0.3449, 0.4747]], "relaxed_in": "r²SCAN", "starting_structure": "a calculated one from the Open Quantum Materials Database"}, "values": {"has_imaginary_modes": true, "most_imaginary_frequency_cm-1": -12, "most_imaginary_at": "q = (0, 1/2, 1)", "highest_frequency_cm-1": 644, "optical_frequencies_at_gamma_cm-1": [21, 73, 73, 77, 77, 96, 106, 106, 109, 125, 130, 130, 137, 137, 154, 154, 154, 180, 180, 184, 186, 190, 190, 208, 208, 215, 221, 253, 267, 267, 304, 304, 313, 313, 354, 373, 401, 401, 447, 447, 459, 459, 513, 586, 644], "frequencies_at_zone_boundary_cm-1": {"q = (0, 1/2, 1)": [-12, 31, 45, 56, 66, 75, 76, 83, 84, 98, 101, 102, 126, 129, 133, 135, 137, 143, 148, 165, 173, 178, 182, 195, 203, 204, 225, 229, 243, 247, 255, 260, 271, 296, 300, 313, 345, 379, 387, 400, 432, 444, 451, 458, 532, 555, 588, 620], "q = (1/2, 0, 1/2)": [13, 35, 39, 65, 68, 75, 75, 79, 83, 96, 105, 113, 115, 118, 122, 138, 140, 144, 154, 166, 171, 177, 182, 194, 200, 213, 219, 229, 239, 249, 258, 270, 280, 297, 302, 308, 357, 370, 384, 413, 425, 431, 439, 468, 537, 556, 602, 610], "q = (0, 0, 3/2)": [35, 36, 36, 47, 47, 85, 96, 98, 98, 101, 106, 106, 117, 117, 121, 150, 150, 150, 162, 162, 169, 172, 172, 187, 187, 204, 209, 209, 211, 254, 271, 271, 290, 290, 322, 322, 338, 366, 411, 411, 419, 428, 428, 468, 468, 570, 617, 631]}, "dispersion_cm-1": {"(ζ, 0, 0)": {"ζ = 0": [0, 0, 0, 21, 73, 76, 77, 77, 96, 107, 109, 115, 125, 130, 131, 137, 139, 154, 154, 155, 180, 184, 185, 186, 190, 197, 208, 215, 218, 221, 253, 267, 304, 304, 313, 313, 326, 354, 373, 401, 444, 447, 458, 459, 513, 542, 586, 644], "ζ = 3/4*": [21, 41, 57, 60, 68, 79, 83, 87, 89, 94, 101, 108, 112, 117, 119, 138, 146, 155, 157, 164, 172, 175, 183, 186, 196, 210, 214, 226, 239, 245, 251, 265, 284, 291, 312, 323, 338, 375, 379, 413, 425, 427, 455, 468, 499, 562, 602, 625], "ζ = 3/2": [-12, 31, 45, 56, 66, 75, 76, 83, 84, 98, 101, 102, 126, 129, 133, 135, 137, 143, 148, 165, 173, 178, 182, 195, 203, 204, 225, 229, 243, 247, 255, 260, 271, 296, 300, 313, 345, 379, 387, 400, 432, 444, 451, 458, 532, 555, 588, 620]}, "(ζ, ζ, 0)": {"ζ = 0": [0, 0, 0, 21, 73, 76, 77, 77, 96, 107, 109, 115, 125, 130, 131, 137, 139, 154, 154, 155, 180, 184, 185, 186, 190, 197, 208, 215, 218, 221, 253, 267, 304, 304, 313, 313, 326, 354, 373, 401, 444, 447, 458, 459, 513, 542, 586, 644], "ζ = 1/3*": [9, 51, 54, 61, 61, 66, 69, 79, 83, 95, 105, 108, 119, 121, 132, 139, 143, 152, 158, 162, 168, 172, 180, 199, 204, 214, 221, 233, 240, 253, 256, 263, 271, 288, 306, 316, 343, 374, 387, 410, 431, 437, 444, 454, 545, 552, 603, 606], "ζ = 1/2": [-12, 31, 45, 56, 66, 75, 76, 83, 84, 98, 101, 102, 126, 129, 133, 135, 137, 143, 148, 165, 173, 178, 182, 195, 203, 204, 225, 229, 243, 247, 255, 260, 271, 296, 300, 313, 345, 379, 387, 400, 432, 444, 451, 458, 532, 555, 588, 620]}, "(0, 0, ζ)": {"ζ = 0": [0, 0, 0, 44, 73, 73, 77, 77, 96, 107, 107, 111, 125, 130, 130, 137, 137, 154, 154, 158, 180, 180, 185, 186, 190, 190, 208, 208, 215, 253, 267, 267, 304, 304, 313, 313, 354, 357, 401, 401, 410, 447, 447, 459, 459, 577, 587, 644], "ζ = 3/4*": [21, 22, 38, 55, 59, 59, 88, 91, 93, 105, 107, 115, 122, 122, 126, 143, 145, 156, 157, 158, 166, 176, 179, 183, 192, 204, 208, 209, 211, 253, 268, 270, 291, 301, 317, 320, 345, 363, 403, 407, 414, 436, 439, 465, 465, 572, 602, 640], "ζ = 3/2": [35, 36, 36, 47, 47, 85, 96, 98, 98, 101, 106, 106, 117, 117, 121, 150, 150, 150, 162, 162, 169, 172, 172, 187, 187, 204, 209, 209, 211, 254, 271, 271, 290, 290, 322, 322, 338, 366, 411, 411, 419, 428, 428, 468, 468, 570, 617, 631]}}, "density_of_states": {"bin_width_cm-1": 40, "percent_of_modes": [3, 11, 13, 12, 11, 9, 7, 7, 3, 4, 6, 5, 1, 3, 2, 3, 0], "percent_imaginary": 0.3}, "mean_frequency_cm-1": null, "zero_point_energy_meV_per_atom": null, "vibrational_entropy_J_per_K_mol_atoms": null, "isochoric_heat_capacity_J_per_K_mol_atoms": null}, "ground_state": {"method": "r²SCAN", "program": "our DFT code", "energy_above_hull_meV_per_atom": 33, "magnetic_order": "ferrimagnetic", "kind_of_order_is_decided_in_this_method": false}, "notes_on_the_results": {"notes": ["There are imaginary modes at 1 of the 4 wavevectors that were calculated. The lowest calculated mode is 12i cm⁻¹ at q = (0, 1/2, 1). It has 90% of its kinetic energy on Ba, and moves the atoms mostly along c. Ba moves furthest. So the crystal would probably distort at 0 K, unless zero-point motion prevents it. Heat can make such a structure stable, which harmonic phonons can't show.", "The optical frequencies at Γ are without the shift of the longitudinal modes, which takes none above the highest.", "The sums over the modes don't count as values, since they need every mode to be real. With every imaginary mode, which is 0.3% of all, taken as a real one of the same size, the sums over the zone give a mean frequency of 236 cm⁻¹, a zero-point energy of 43.9 meV per atom, and at 298 K an entropy of 30.0 and a heat capacity of 21.8 J/(K·mol of atoms).", "The remaining notes are on the crystal's structure and ground state.", "The magnetic order is undecided, since the lowest states are too close to rank with confidence. Its opposed Gd moments are equal, as in an antiferromagnet, and it counts as ferrimagnetic only because no symmetry relates their sites."]}, "run_times": {"this_property": ["Our DFT code, r²SCAN single point, 33 runs (16 atoms, 32 k-points, spin-polarised): 38 s to 2.6 min each on 4 vCPUs, summing to 43 min.", "Our DFT code, r²SCAN single point, 112 runs (32 atoms, 16 k-points, spin-polarised): 28 to 50 s each on 16 vCPUs (AMD EPYC), summing to 68 min.", "Our DFT code, PBEsol single point (16 atoms, 32 k-points, spin-polarised): 15 s on 4 vCPUs (AMD EPYC).", "Our DFT code, PBEsol single point (16 atoms, 196 k-points, spin-polarised): 18 s on 16 vCPUs (AMD EPYC).", "Our DFT code, PBEsol relaxation (16 atoms, 32 k-points, spin-polarised, 7 steps): 15 s on 16 vCPUs (AMD EPYC).", "Our DFT code, PBEsol single point with band energies, 3 runs (16 atoms, 196 k-points, spin-polarised): from 23 s (bands at 15 k-points) to 25 s (bands at 25 k-points) on 16 vCPUs (AMD EPYC), summing to 72 s.", "Our DFT code, PBEsol DFPT permittivity and Born charges with their ground state (16 atoms, 81 k-points, 200-point k-mesh for the field's response in a reduced basis, spin-polarised): 4.2 min on 16 vCPUs (AMD EPYC).", "phonopy, phonon spectrum and thermal properties from given force constants (16 atoms): 6 s on 4 vCPUs (AMD EPYC).", "phonopy, phonon density of states from given force constants (16 atoms): 3 s on 4 vCPUs (AMD EPYC).", "phonopy, phonon dispersion from given force constants (16 atoms): 2 s on 4 vCPUs (AMD EPYC).", "Together these used 23 vCPU-hours."]}}